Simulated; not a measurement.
{"formula": "Sr2RhInN", "space_group": "P4/mmm", "property": "optical response and colour of a metal", "method": {"name": "r²SCAN", "program": "dft", "known_error": "In our tests on 21 metals, its reflectance near 633 nm missed the measured one by 4 percentage points in the median, but by 19 to 28 in copper, TiN and AuAl₂, and in an earlier test by 38 in VN."}, "notes": ["The spectrum is that of independent particles, without local fields or spin–orbit coupling. The free electrons' damping isn't calculated, but taken as 0.1 eV. The transitions between bands are smeared by 0.1 eV, and their lifetimes, which would smooth peaks and dips, are left out.", "A reflectance is a flat surface's at normal incidence, and the colour is that of its mirror reflection in daylight. They and ε are means over polarisations. The film is free-standing and has that mean ε, and the sunlight is AM1.5G. The sphere is far smaller than the wavelength, and a value for a range is a mean over photon energy. The dip is the lowest clear local minimum from 390 to 750 nm, and its place is only rough.", "The lowest plasmon is taken as the first energy at which ε₁ rises through zero with an ε₂ under 2, or under 5 if that zero is sharp. The strongest peak of energy loss can lie far higher. Over 8 eV ε₁ often grazes zero, so the plasmon can be many eV wide, and another zero could have counted. Its energy hasn't been tested against measurement."], "structure": {"cell": {"a": 5.532, "c": 3.809}, "sites": [["Sr", "2e", 0, 0.5, 0.5], ["Rh", "1a", 0, 0, 0], ["In", "1c", 0.5, 0.5, 0], ["N", "1b", 0, 0, 0.5]], "relaxed_in": "r²SCAN", "starting_structure": "a calculated one from the Alexandria database"}, "values": {"unscreened_plasma_energy_of_free_electrons_eV": 5.0, "least_unscreened_plasma_energy_over_polarisations_eV": 4.33, "polarisation_of_plasmon_and_onset": "along c", "lowest_plasmon_eV": 11.24, "interband_onset_eV": null, "reflectance_percent": {"450 nm": 50, "550 nm": 61, "633 nm": 64, "650 nm": 66}, "permittivity_at_633_nm": {"ε1": -9.6, "ε2": 9.1}, "dip_in_reflectance": {"wavelength_nm": 740, "reflectance_percent": 61}, "interband_ε2": {"0.5 eV": 32, "0.75 eV": 25, "1 eV": 28, "1.25 eV": 25, "1.5 eV": 16, "2 eV": 8.2, "3 eV": 4.6, "5 eV": 4.7}, "plasmonic_quality_−ε1/ε2_at_633_nm": 1.1, "colour_CIELAB": {"L*": 82, "a*": -2, "b*": 10, "C*": 11}, "sunlight_absorbed_by_an_opaque_piece_percent": 37, "daylight_through_a_10_nm_film_percent": 46, "width_of_hyperbolic_range_eV": 0.0, "absorption_of_a_small_sphere_in_water_um2_per_um3": {"400 to 700 nm": 33, "700 to 1350 nm": 7.3}, "mean_interband_ε2_from_800_to_2500_nm": 25}, "ground_state": {"method": "r²SCAN", "program": "dft", "energy_above_hull_meV_per_atom": 111, "magnetic_order": "none"}, "notes_on_the_results": {"notes": ["The free electrons' plasma energy is 5.00 eV (4.3 across c and 6.1 along c). The plasmon is given for light polarised along c, where the crystal conducts best. That polarisation's ε₁ first rises through zero at 4.43 eV, but with an ε₂ of 2.7 that is too damped to count as a plasmon. With such a loss a zero counts only if its width is under a fifth of its energy, and this one's width is 2.40 eV. The lowest zero that is sharp, or has little loss, is the plasmon at 11.24 eV. By axis, the lowest plasmons are: 7.85 eV (a zero at 3.37 eV is too damped) across c and none under 8 eV (a zero at 4.43 eV is too damped) along c.", "Up to 8 eV, the mean ε₂ of the transitions between bands has a local peak of 4.8 at 5.1 eV. For light polarised along c, the ε₂ of the transitions between bands is already over 1 at 0.3 eV, the lowest energy that is looked at, so no onset is given. A clear window, in which it stays under 1 just above the plasmon, is looked for only where the plasmon lies under 5 eV.", "At 633 nm, by axis, ε is −4.6 + 9.7i across c and −20 + 7.8i along c. Depending on the polarisation, it reflects 54% across c and 85% along c, a contrast of 31 points.", "Between 0.5 and 5 eV, a small sphere of it in water absorbs with its most prominent peak at 3.94 eV, where its cross-section for each volume is 82 μm² per μm³ and ε is −2.3 + 2.6i for the polarisation that absorbs most. The sphere's plasmon needs ε₁ near −3.5 and a small ε₂.", "From 3.38 eV to 4.43 eV, ε₁ is negative for one polarisation and positive for another, and that is the widest of several such stretches. But to count as hyperbolic it has to be larger in size than ε₂ in both, and no such range is 0.05 eV wide. Within that stretch it comes nearest at 3.56 eV, where ε is 0.67 + 4.6i across c and −3.8 + 3.2i along c."]}, "run_times": {"this_property": ["r²SCAN single point with independent-particle optics (5 atoms, 504 k-points, 252-point k-mesh for the optics, 78 bands, k·p interpolation between the k-points): 49 s on 4 vCPUs (AMD EPYC)."]}}